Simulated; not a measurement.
{"material": "amorphous Al₀.₆Zr₀.₄O₁.₀₃N₀.₄₄ on GaN", "family": "amorphous insulators on GaN and silicon carbide", "design": {"channel": "GaN", "host": "Al", "guest": "Zr", "share": 0.4, "nitrogen": 0.3}, "what": "one periodic stack of amorphous Al₀.₆Zr₀.₄O₁.₀₃N₀.₄₄ and GaN(0001), with two interfaces", "formula": "Al30Ga120Zr20H18N144O58", "method": "Quenched from the melt with the learned potential PET-MAD, and partly relaxed in r²SCAN with the channel's inner planes held. The barriers use this stack's line-up, HSE06 edges for the channel, and dielectric-dependent PBE0 edges for the vibrating glass. The channel is two mirrored halves, whose backs are capped with hydrogen and face each other across a gap.", "check_against_measurements": {"summary": "Barriers for holes were compared with 18 photoemission values from three groups, mostly of simple oxides on GaN. A change of insulator within one group's values was 0.63 eV off, against 1.03 eV for predicting no change, but among the metal oxides alone it was hardly better than predicting no change. Barriers for electrons failed the same check (1.6 eV off, no better than no change), and oxynitrides, the interface's own dipole and the other properties are unchecked.", "properties": {"barrier for holes": {"bar": "missed, with an error in a change of 0.63 eV, where 0.5 was allowed and predicting no change gives 1.03", "least_change_taken_as_resolved": "0.65 eV"}}, "failed": {"barrier for electrons": "an error in a change of 1.63 eV, against a bar of 0.50 and 1.60 for predicting no change"}}, "known_limit": "Against 12 measured cases on GaN and SiC, ten of this method's conduction edges were within about 0.8 eV, as often high as low. MgO's was about 3 eV too low, and that of an oxide of Al and Ti 1.5 eV too high. So a change in the barrier for electrons between insulators was no better than predicting none.", "caveats": ["By our own rule, a cell is partly crystallised if its cations' strongest Bragg peak is over half a perfect crystal's. Glassy ones have 0.15 to 0.4 of it, and some lie between.", "The hybrid's gaps of these glasses can miss those of real films by about 2 eV either way. Silica's is 9.9 eV against a measured 8.9 (Afanas'ev and Stesmans, 2000), and MgO's barriers on GaN are 2.3 eV for holes and 0.1 for electrons, against a measured 1.2 and 2.8 (Supardan and colleagues, 2019)."], "against_photoemission": "This very pair wasn't compared. In the check's Al₂O₃ on GaN, the insulator's conduction edge over the channel's valence edge is 0.13 eV above the median of 3 series of measurements (whose values span 0.8 eV), and the barrier for holes is within 0.1 eV of the median of 2 series of measurements (whose values span 0.8 eV). In the check's Al₀.₆₄Ti₀.₃₆O₁.₆₈ on GaN, the insulator's conduction edge over the channel's valence edge is 1.55 eV above one group's measured value, and the barrier for holes is 0.66 eV above one group's measured value. Nitrogen moves the valence edge, and this design may miss by another amount.", "quench_ps": 13.8, "partly_crystallised": false, "strongest_bragg_peak_of_the_cations": 0.228, "barriers_ev": {"electrons": 1.54, "holes": 0.183}, "r2scan_gap_at_one_k_point_ev": 1.586, "largest_force_left_ev_angstrom": 0.127, "structure_from_learned_potential": {"lattice_angstrom": [[9.567, 5.524, 0.0], [-9.567, 5.524, 0.0], [0.0, 0.0, 46.141]], "sites_fractional": [["Ga", 0.0034, 0.4975, 0.6076], ["Ga", 0.1713, 0.8325, 0.6081], ["Ga", 0.003, 0.9985, 0.6089], ["Ga", 0.1723, 0.332, 0.6094], ["Ga", 0.3363, 0.665, 0.6068], ["Ga", 0.3373, 0.1671, 0.6091], ["Ga", 0.5028, 0.5012, 0.6078], ["Ga", 0.6668, 0.8361, 0.6048], ["Ga", 0.5057, 0.0046, 0.6069], ["Ga", 0.6691, 0.3397, 0.6088], ["Ga", 0.8345, 0.6673, 0.6087], ["Ga", 0.8379, 0.1656, 0.6071], ["N", 0.1685, 0.664, 0.594], ["N", 0.3367, 0.0, 0.5938], ["N", 0.1688, 0.1644, 0.5948], ["N", 0.3375, 0.4998, 0.5937], ["N", 0.4981, 0.8349, 0.5928], ["N", 0.5019, 0.3352, 0.594], ["N", 0.6694, 0.6677, 0.5944], ["N", 0.8396, 0.0011, 0.5933], ["N", 0.6723, 0.1727, 0.595], ["N", 0.8372, 0.5026, 0.595], ["N", 0.0021, 0.831, 0.5948], ["N", 0.0038, 0.3322, 0.5939], ["Ga", 0.1669, 0.6664, 0.5517], ["Ga", 0.3335, 0.0001, 0.5518], ["Ga", 0.167, 0.1664, 0.5524], ["Ga", 0.3336, 0.4995, 0.5517], ["Ga", 0.4989, 0.8335, 0.551], ["Ga", 0.4998, 0.3332, 0.5519], ["Ga", 0.6669, 0.6661, 0.5517], ["Ga", 0.8353, 0.0009, 0.5513], ["Ga", 0.6676, 0.1679, 0.5519], ["Ga", 0.8338, 0.5004, 0.5521], ["Ga", 0.0002, 0.8331, 0.5522], ["Ga", 0.0011, 0.3333, 0.5519], ["N", 0.0, 0.5, 0.5379], ["N", 0.1667, 0.8333, 0.5379], ["N", 0.0, 0.0, 0.5379], ["N", 0.1667, 0.3333, 0.5379], ["N", 0.3333, 0.6667, 0.5379], ["N", 0.3333, 0.1667, 0.5379], ["N", 0.5, 0.5, 0.5379], ["N", 0.6667, 0.8333, 0.5379], ["N", 0.5, 0.0, 0.5379], ["N", 0.6667, 0.3333, 0.5379], ["N", 0.8333, 0.6667, 0.5379], ["N", 0.8333, 0.1667, 0.5379], ["Ga", 0.0, 0.5, 0.4955], ["Ga", 0.1667, 0.8333, 0.4955], ["Ga", 0.0, 0.0, 0.4955], ["Ga", 0.1667, 0.3333, 0.4955], ["Ga", 0.3333, 0.6667, 0.4955], ["Ga", 0.3333, 0.1667, 0.4955], ["Ga", 0.5, 0.5, 0.4955], ["Ga", 0.6667, 0.8333, 0.4955], ["Ga", 0.5, 0.0, 0.4955], ["Ga", 0.6667, 0.3333, 0.4955], ["Ga", 0.8333, 0.6667, 0.4955], ["Ga", 0.8333, 0.1667, 0.4955], ["N", 0.1667, 0.6667, 0.4816], ["N", 0.3333, 1.0, 0.4816], ["N", 0.1667, 0.1667, 0.4816], ["N", 0.3333, 0.5, 0.4816], ["N", 0.5, 0.8333, 0.4816], ["N", 0.5, 0.3333, 0.4816], ["N", 0.6667, 0.6667, 0.4816], ["N", 0.8333, 1.0, 0.4816], ["N", 0.6667, 0.1667, 0.4816], ["N", 0.8333, 0.5, 0.4816], ["N", 0.0, 0.8333, 0.4816], ["N", 1.0, 0.3333, 0.4816], ["Ga", 0.1667, 0.6667, 0.4392], ["Ga", 0.3333, 1.0, 0.4392], ["Ga", 0.1667, 0.1667, 0.4392], ["Ga", 0.3333, 0.5, 0.4392], ["Ga", 0.5, 0.8333, 0.4392], ["Ga", 0.5, 0.3333, 0.4392], ["Ga", 0.6667, 0.6667, 0.4392], ["Ga", 0.8333, 1.0, 0.4392], ["Ga", 0.6667, 0.1667, 0.4392], ["Ga", 0.8333, 0.5, 0.4392], ["Ga", 0.0, 0.8333, 0.4392], ["Ga", 1.0, 0.3333, 0.4392], ["N", 0.0, 0.5, 0.4253], ["N", 0.1667, 0.8333, 0.4253], ["N", 0.0, 0.0, 0.4253], ["N", 0.1667, 0.3333, 0.4253], ["N", 0.3333, 0.6667, 0.4253], ["N", 0.3333, 0.1667, 0.4253], ["N", 0.5, 0.5, 0.4253], ["N", 0.6667, 0.8333, 0.4253], ["N", 0.5, 0.0, 0.4253], ["N", 0.6667, 0.3333, 0.4253], ["N", 0.8333, 0.6667, 0.4253], ["N", 0.8333, 0.1667, 0.4253], ["Ga", 0.0, 0.5, 0.3829], ["Ga", 0.1667, 0.8333, 0.3829], ["Ga", 0.0, 0.0, 0.3829], ["Ga", 0.1667, 0.3333, 0.3829], ["Ga", 0.3333, 0.6667, 0.3829], ["Ga", 0.3333, 0.1667, 0.3829], ["Ga", 0.5, 0.5, 0.3829], ["Ga", 0.6667, 0.8333, 0.3829], ["Ga", 0.5, 0.0, 0.3829], ["Ga", 0.6667, 0.3333, 0.3829], ["Ga", 0.8333, 0.6667, 0.3829], ["Ga", 0.8333, 0.1667, 0.3829], ["N", 0.1667, 0.6667, 0.3691], ["N", 0.3333, 1.0, 0.3691], ["N", 0.1667, 0.1667, 0.3691], ["N", 0.3333, 0.5, 0.3691], ["N", 0.5, 0.8333, 0.3691], ["N", 0.5, 0.3333, 0.3691], ["N", 0.6667, 0.6667, 0.3691], ["N", 0.8333, 1.0, 0.3691], ["N", 0.6667, 0.1667, 0.3691], ["N", 0.8333, 0.5, 0.3691], ["N", 0.0, 0.8333, 0.3691], ["N", 1.0, 0.3333, 0.3691], ["H", 0.3333, 1.0, 0.347], ["H", 0.1667, 0.1667, 0.347], ["H", 0.3333, 0.5, 0.347], ["H", 0.5, 0.8333, 0.347], ["H", 0.6667, 0.6667, 0.347], ["H", 0.6667, 0.1667, 0.347], ["H", 0.8333, 0.5, 0.347], ["H", 0.0, 0.8333, 0.347], ["H", 1.0, 0.3333, 0.347], ["Ga", 0.0025, 0.5068, 0.9995], ["Ga", 0.1694, 0.8427, 0.9966], ["Ga", 0.9977, 0.0036, 0.9989], ["Ga", 0.1598, 0.3314, 0.0018], ["Ga", 0.3336, 0.6675, 0.0003], ["Ga", 0.3344, 0.1688, 0.0076], ["Ga", 0.5012, 0.5053, 0.9997], ["Ga", 0.6652, 0.8357, 0.0006], ["Ga", 0.5016, 0.0055, 0.9996], ["Ga", 0.6733, 0.3414, 0.0018], ["Ga", 0.8376, 0.6719, 0.9991], ["Ga", 0.8321, 0.1721, 0.0001], ["N", 0.1688, 0.676, 0.0127], ["N", 0.3347, 0.0019, 0.0141], ["N", 0.1656, 0.1663, 0.0141], ["N", 0.3316, 0.4975, 0.0143], ["N", 0.4982, 0.8371, 0.0137], ["N", 0.5023, 0.3371, 0.0137], ["N", 0.6703, 0.6708, 0.0136], ["N", 0.8333, 0.005, 0.0134], ["N", 0.6665, 0.1706, 0.0145], ["N", 0.8372, 0.508, 0.0146], ["N", 0.0021, 0.8399, 0.0129], ["N", 0.996, 0.3378, 0.0149], ["Ga", 0.1668, 0.6682, 0.0555], ["Ga", 0.3331, 0.9975, 0.0569], ["Ga", 0.1645, 0.1661, 0.0573], ["Ga", 0.3334, 0.4999, 0.0564], ["Ga", 0.4996, 0.8336, 0.0561], ["Ga", 0.5021, 0.3357, 0.0571], ["Ga", 0.6681, 0.6676, 0.056], ["Ga", 0.8334, 0.0007, 0.056], ["Ga", 0.6669, 0.1667, 0.0565], ["Ga", 0.835, 0.502, 0.0565], ["Ga", 0.0006, 0.834, 0.0555], ["Ga", 0.9986, 0.3341, 0.0567], ["N", 0.0, 0.5, 0.0702], ["N", 0.1667, 0.8333, 0.0702], ["N", 0.0, 0.0, 0.0702], ["N", 0.1667, 0.3333, 0.0702], ["N", 0.3333, 0.6667, 0.0702], ["N", 0.3333, 0.1667, 0.0702], ["N", 0.5, 0.5, 0.0702], ["N", 0.6667, 0.8333, 0.0702], ["N", 0.5, 0.0, 0.0702], ["N", 0.6667, 0.3333, 0.0702], ["N", 0.8333, 0.6667, 0.0702], ["N", 0.8333, 0.1667, 0.0702], ["Ga", 0.0, 0.5, 0.1126], ["Ga", 0.1667, 0.8333, 0.1126], ["Ga", 0.0, 0.0, 0.1126], ["Ga", 0.1667, 0.3333, 0.1126], ["Ga", 0.3333, 0.6667, 0.1126], ["Ga", 0.3333, 0.1667, 0.1126], ["Ga", 0.5, 0.5, 0.1126], ["Ga", 0.6667, 0.8333, 0.1126], ["Ga", 0.5, 0.0, 0.1126], ["Ga", 0.6667, 0.3333, 0.1126], ["Ga", 0.8333, 0.6667, 0.1126], ["Ga", 0.8333, 0.1667, 0.1126], ["N", 0.1667, 0.6667, 0.1264], ["N", 0.3333, 1.0, 0.1264], ["N", 0.1667, 0.1667, 0.1264], ["N", 0.3333, 0.5, 0.1264], ["N", 0.5, 0.8333, 0.1264], ["N", 0.5, 0.3333, 0.1264], ["N", 0.6667, 0.6667, 0.1264], ["N", 0.8333, 1.0, 0.1264], ["N", 0.6667, 0.1667, 0.1264], ["N", 0.8333, 0.5, 0.1264], ["N", 0.0, 0.8333, 0.1264], ["N", 1.0, 0.3333, 0.1264], ["Ga", 0.1667, 0.6667, 0.1689], ["Ga", 0.3333, 1.0, 0.1689], ["Ga", 0.1667, 0.1667, 0.1689], ["Ga", 0.3333, 0.5, 0.1689], ["Ga", 0.5, 0.8333, 0.1689], ["Ga", 0.5, 0.3333, 0.1689], ["Ga", 0.6667, 0.6667, 0.1689], ["Ga", 0.8333, 1.0, 0.1689], ["Ga", 0.6667, 0.1667, 0.1689], ["Ga", 0.8333, 0.5, 0.1689], ["Ga", 0.0, 0.8333, 0.1689], ["Ga", 1.0, 0.3333, 0.1689], ["N", 0.0, 0.5, 0.1827], ["N", 0.1667, 0.8333, 0.1827], ["N", 0.0, 0.0, 0.1827], ["N", 0.1667, 0.3333, 0.1827], ["N", 0.3333, 0.6667, 0.1827], ["N", 0.3333, 0.1667, 0.1827], ["N", 0.5, 0.5, 0.1827], ["N", 0.6667, 0.8333, 0.1827], ["N", 0.5, 0.0, 0.1827], ["N", 0.6667, 0.3333, 0.1827], ["N", 0.8333, 0.6667, 0.1827], ["N", 0.8333, 0.1667, 0.1827], ["Ga", 0.0, 0.5, 0.2252], ["Ga", 0.1667, 0.8333, 0.2252], ["Ga", 0.0, 0.0, 0.2252], ["Ga", 0.1667, 0.3333, 0.2252], ["Ga", 0.3333, 0.6667, 0.2252], ["Ga", 0.3333, 0.1667, 0.2252], ["Ga", 0.5, 0.5, 0.2252], ["Ga", 0.6667, 0.8333, 0.2252], ["Ga", 0.5, 0.0, 0.2252], ["Ga", 0.6667, 0.3333, 0.2252], ["Ga", 0.8333, 0.6667, 0.2252], ["Ga", 0.8333, 0.1667, 0.2252], ["N", 0.1667, 0.6667, 0.239], ["N", 0.3333, 1.0, 0.239], ["N", 0.1667, 0.1667, 0.239], ["N", 0.3333, 0.5, 0.239], ["N", 0.5, 0.8333, 0.239], ["N", 0.5, 0.3333, 0.239], ["N", 0.6667, 0.6667, 0.239], ["N", 0.8333, 1.0, 0.239], ["N", 0.6667, 0.1667, 0.239], ["N", 0.8333, 0.5, 0.239], ["N", 0.0, 0.8333, 0.239], ["N", 1.0, 0.3333, 0.239], ["H", 0.3333, 1.0, 0.2611], ["H", 0.1667, 0.1667, 0.2611], ["H", 0.3333, 0.5, 0.2611], ["H", 0.5, 0.8333, 0.2611], ["H", 0.6667, 0.6667, 0.2611], ["H", 0.6667, 0.1667, 0.2611], ["H", 0.8333, 0.5, 0.2611], ["H", 0.0, 0.8333, 0.2611], ["H", 1.0, 0.3333, 0.2611], ["O", 0.8878, 0.8758, 0.738], ["Al", 0.6989, 0.36, 0.8949], ["Zr", 0.0327, 0.6521, 0.6758], ["O", 0.015, 0.1614, 0.7528], ["O", 0.9965, 0.8407, 0.9074], ["Zr", 0.8494, 0.9847, 0.7693], ["O", 0.5274, 0.0196, 0.6487], ["Zr", 0.7052, 0.0417, 0.8277], ["O", 0.3563, 0.0016, 0.6945], ["N", 0.3747, 0.7178, 0.8603], ["O", 0.3338, 0.4955, 0.7011], ["O", 0.6953, 0.4939, 0.9159], ["O", 0.4163, 0.8598, 0.9163], ["N", 0.8741, 0.1945, 0.8566], ["N", 0.2612, 0.9073, 0.8779], ["N", 0.9066, 0.8603, 0.7946], ["Zr", 0.2731, 0.6092, 0.73], ["Al", 0.8797, 0.0428, 0.8766], ["O", 0.0522, 0.0632, 0.8702], ["Al", 0.3414, 0.502, 0.6624], ["O", 0.5331, 0.3606, 0.6971], ["Al", 0.2701, 0.4442, 0.7903], ["Al", 0.3136, 0.0859, 0.742], ["O", 0.8286, 0.313, 0.7515], ["O", 0.8678, 0.414, 0.9106], ["N", 0.3999, 0.6071, 0.808], ["O", 0.6555, 0.3662, 0.6487], ["Al", 0.8829, 0.8218, 0.6716], ["O", 0.695, 0.9395, 0.7381], ["Al", 0.9502, 0.1402, 0.9411], ["N", 0.4854, 0.0677, 0.7531], ["O", 0.5825, 0.7228, 0.902], ["N", 0.2516, 0.0399, 0.8192], ["O", 0.237, 0.2886, 0.808], ["Al", 0.3319, 0.8938, 0.7732], ["Al", 0.781, 0.5289, 0.725], ["O", 0.7719, 0.8696, 0.6893], ["O", 0.9927, 0.2994, 0.6989], ["Al", 0.0823, 0.8988, 0.8747], ["O", 0.5141, 0.8754, 0.6983], ["O", 0.0014, 0.9677, 0.6495], ["N", 0.6531, 0.4217, 0.7545], ["Al", 0.2863, 0.754, 0.8903], ["O", 0.0466, 0.551, 0.8516], ["O", 0.8154, 0.0169, 0.9128], ["N", 0.0461, 0.27, 0.9108], ["Al", 0.5346, 0.9417, 0.7349], ["N", 0.1791, 0.9126, 0.7603], ["O", 0.2896, 0.4317, 0.7524], ["Al", 0.6214, 0.253, 0.8314], ["O", 0.6412, 0.8922, 0.7952], ["O", 0.1627, 0.5825, 0.9042], ["O", 0.3007, 0.1613, 0.9086], ["N", 0.6805, 0.6301, 0.8246], ["Al", 0.0084, 0.8562, 0.9439], ["O", 0.6635, 0.8768, 0.6422], ["Al", 0.6399, 0.5036, 0.6689], ["O", 0.5142, 0.05, 0.9603], ["O", 0.8831, 0.6789, 0.9589], ["Al", 0.0124, 0.329, 0.6602], ["O", 0.3176, 0.6272, 0.9619], ["Zr", 0.1718, 0.4782, 0.9395], ["Zr", 0.211, 0.2682, 0.8915], ["Al", 0.6703, 0.1942, 0.9458], ["O", 0.4982, 0.4913, 0.8706], ["O", 0.3, 0.8309, 0.8109], ["O", 0.5017, 0.3117, 0.822], ["Zr", 0.7732, 0.6155, 0.7836], ["Zr", 0.7039, 0.0019, 0.6736], ["O", 0.527, 0.5106, 0.9612], ["Al", 0.8347, 0.8078, 0.8322], ["O", 0.8587, 0.1731, 0.648], ["O", 0.1772, 0.8997, 0.9582], ["N", 0.7431, 0.8937, 0.8523], ["N", 0.3501, 0.1523, 0.6491], ["Al", 0.85, 0.5096, 0.9422], ["O", 0.6933, 0.1722, 0.6969], ["Al", 0.0209, 0.8306, 0.7359], ["Zr", 0.2379, 0.6341, 0.8275], ["Zr", 0.6104, 0.8869, 0.9253], ["O", 0.0928, 0.5277, 0.7472], ["O", 0.699, 0.61, 0.7041], ["N", 0.3988, 0.781, 0.7559], ["Zr", 0.1882, 0.0153, 0.6749], ["O", 0.5038, 0.5158, 0.6494], ["Zr", 0.5368, 0.5354, 0.92], ["Al", 0.3394, 0.2099, 0.8028], ["O", 0.814, 0.6582, 0.6511], ["Al", 0.8471, 0.3104, 0.7131], ["O", 0.2078, 0.6829, 0.6962], ["O", 0.5319, 0.0712, 0.8423], ["Al", 0.6476, 0.2471, 0.765], ["N", 0.5896, 0.6514, 0.7527], ["O", 0.3726, 0.2412, 0.7643], ["O", 0.1675, 0.3795, 0.8596], ["Al", 0.9109, 0.5801, 0.8386], ["O", 0.7171, 0.3563, 0.9625], ["N", 0.9857, 0.7814, 0.8429], ["Zr", 0.0486, 0.259, 0.8249], ["O", 0.9968, 0.4784, 0.6484], ["N", 0.1775, 0.8151, 0.6489], ["O", 0.806, 0.1552, 0.9586], ["Al", 0.0872, 0.8968, 0.8044], ["Al", 0.7134, 0.7802, 0.7237], ["O", 0.3558, 0.6648, 0.6479], ["O", 0.907, 0.6569, 0.7469], ["Al", 0.9689, 0.4521, 0.7764], ["Zr", 0.4916, 0.4421, 0.7366], ["O", 0.005, 0.5091, 0.9593], ["Zr", 0.3599, 0.8375, 0.6682], ["O", 0.8642, 0.4728, 0.7007], ["N", 0.0984, 0.4314, 0.8008], ["N", 0.0162, 0.813, 0.6953], ["Zr", 0.1438, 0.2647, 0.723], ["O", 0.6414, 0.8294, 0.9614], ["O", 0.8795, 0.1195, 0.8025], ["N", 0.7268, 0.4094, 0.8557], ["O", 0.6892, 0.2179, 0.8008], ["N", 0.8944, 0.5405, 0.7991], ["Al", 0.5136, 0.7299, 0.779], ["Al", 0.341, 0.9675, 0.8406], ["Zr", 0.9946, 0.3868, 0.8815], ["Zr", 0.3816, 0.0383, 0.9177], ["N", 0.219, 0.1386, 0.713], ["O", 0.9786, 0.9979, 0.9579], ["O", 0.3246, 0.4375, 0.9178], ["N", 0.1795, 0.353, 0.6496], ["Zr", 0.5388, 0.6875, 0.8529], ["Al", 0.5986, 0.4653, 0.8442], ["O", 0.0984, 0.2896, 0.964], ["Zr", 0.5158, 0.19, 0.6745], ["N", 0.5878, 0.182, 0.91]]}, "structure_after_r2scan": {"lattice_angstrom": [[9.567, 5.524, 0.0], [-9.567, 5.524, 0.0], [0.0, 0.0, 46.141]], "sites_fractional": [["Ga", 0.0011, 0.4948, 0.6079], ["Ga", 0.1691, 0.8292, 0.6086], ["Ga", 0.0005, 0.9955, 0.6092], ["Ga", 0.1697, 0.3295, 0.6097], ["Ga", 0.3341, 0.6618, 0.6069], ["Ga", 0.3346, 0.164, 0.6096], ["Ga", 0.5007, 0.4986, 0.608], ["Ga", 0.6648, 0.8337, 0.6049], ["Ga", 0.5031, 0.0013, 0.6071], ["Ga", 0.6668, 0.3367, 0.609], ["Ga", 0.8324, 0.6649, 0.6089], ["Ga", 0.8357, 0.1629, 0.6075], ["N", 0.1666, 0.6609, 0.594], ["N", 0.3346, 0.9972, 0.594], ["N", 0.1663, 0.1616, 0.595], ["N", 0.3357, 0.4972, 0.5938], ["N", 0.496, 0.8322, 0.5929], ["N", 0.4999, 0.3328, 0.5942], ["N", 0.6675, 0.6654, 0.5945], ["N", 0.8377, 0.999, 0.5934], ["N", 0.6701, 0.1699, 0.5952], ["N", 0.8351, 0.5003, 0.5951], ["N", 0.0001, 0.8287, 0.5949], ["N", 0.0014, 0.3298, 0.594], ["Ga", 0.1667, 0.6661, 0.5519], ["Ga", 0.3333, 0.9999, 0.5521], ["Ga", 0.1667, 0.1661, 0.5527], ["Ga", 0.3334, 0.4992, 0.5518], ["Ga", 0.4986, 0.8333, 0.5511], ["Ga", 0.4994, 0.3329, 0.5521], ["Ga", 0.6668, 0.6658, 0.5518], ["Ga", 0.8353, 0.0008, 0.5515], ["Ga", 0.6674, 0.1676, 0.5522], ["Ga", 0.8337, 0.5002, 0.5523], ["Ga", 0.0001, 0.8329, 0.5524], ["Ga", 0.0009, 0.3331, 0.552], ["N", 0.0, 0.5, 0.5379], ["N", 0.1667, 0.8333, 0.5379], ["N", 0.0, 0.0, 0.5379], ["N", 0.1667, 0.3333, 0.5379], ["N", 0.3333, 0.6667, 0.5379], ["N", 0.3333, 0.1667, 0.5379], ["N", 0.5, 0.5, 0.5379], ["N", 0.6667, 0.8333, 0.5379], ["N", 0.5, 0.0, 0.5379], ["N", 0.6667, 0.3333, 0.5379], ["N", 0.8333, 0.6667, 0.5379], ["N", 0.8333, 0.1667, 0.5379], ["Ga", 0.0, 0.5, 0.4955], ["Ga", 0.1667, 0.8333, 0.4955], ["Ga", 0.0, 0.0, 0.4955], ["Ga", 0.1667, 0.3333, 0.4955], ["Ga", 0.3333, 0.6667, 0.4955], ["Ga", 0.3333, 0.1667, 0.4955], ["Ga", 0.5, 0.5, 0.4955], ["Ga", 0.6667, 0.8333, 0.4955], ["Ga", 0.5, 0.0, 0.4955], ["Ga", 0.6667, 0.3333, 0.4955], ["Ga", 0.8333, 0.6667, 0.4955], ["Ga", 0.8333, 0.1667, 0.4955], ["N", 0.1667, 0.6667, 0.4816], ["N", 0.3333, 1.0, 0.4816], ["N", 0.1667, 0.1667, 0.4816], ["N", 0.3333, 0.5, 0.4816], ["N", 0.5, 0.8333, 0.4816], ["N", 0.5, 0.3333, 0.4816], ["N", 0.6667, 0.6667, 0.4816], ["N", 0.8333, 1.0, 0.4816], ["N", 0.6667, 0.1667, 0.4816], ["N", 0.8333, 0.5, 0.4816], ["N", 0.0, 0.8333, 0.4816], ["N", 1.0, 0.3333, 0.4816], ["Ga", 0.1667, 0.6667, 0.4392], ["Ga", 0.3333, 1.0, 0.4392], ["Ga", 0.1667, 0.1667, 0.4392], ["Ga", 0.3333, 0.5, 0.4392], ["Ga", 0.5, 0.8333, 0.4392], ["Ga", 0.5, 0.3333, 0.4392], ["Ga", 0.6667, 0.6667, 0.4392], ["Ga", 0.8333, 1.0, 0.4392], ["Ga", 0.6667, 0.1667, 0.4392], ["Ga", 0.8333, 0.5, 0.4392], ["Ga", 0.0, 0.8333, 0.4392], ["Ga", 1.0, 0.3333, 0.4392], ["N", 0.0, 0.5, 0.4253], ["N", 0.1667, 0.8333, 0.4253], ["N", 0.0, 0.0, 0.4253], ["N", 0.1667, 0.3333, 0.4253], ["N", 0.3333, 0.6667, 0.4253], ["N", 0.3333, 0.1667, 0.4253], ["N", 0.5, 0.5, 0.4253], ["N", 0.6667, 0.8333, 0.4253], ["N", 0.5, 0.0, 0.4253], ["N", 0.6667, 0.3333, 0.4253], ["N", 0.8333, 0.6667, 0.4253], ["N", 0.8333, 0.1667, 0.4253], ["Ga", 0.0, 0.5, 0.3829], ["Ga", 0.1667, 0.8333, 0.3829], ["Ga", 0.0, 0.0, 0.3829], ["Ga", 0.1667, 0.3333, 0.3829], ["Ga", 0.3333, 0.6667, 0.3829], ["Ga", 0.3333, 0.1667, 0.3829], ["Ga", 0.5, 0.5, 0.3829], ["Ga", 0.6667, 0.8333, 0.3829], ["Ga", 0.5, 0.0, 0.3829], ["Ga", 0.6667, 0.3333, 0.3829], ["Ga", 0.8333, 0.6667, 0.3829], ["Ga", 0.8333, 0.1667, 0.3829], ["N", 0.1667, 0.6667, 0.3691], ["N", 0.3333, 1.0, 0.3691], ["N", 0.1667, 0.1667, 0.3691], ["N", 0.3333, 0.5, 0.3691], ["N", 0.5, 0.8333, 0.3691], ["N", 0.5, 0.3333, 0.3691], ["N", 0.6667, 0.6667, 0.3691], ["N", 0.8333, 1.0, 0.3691], ["N", 0.6667, 0.1667, 0.3691], ["N", 0.8333, 0.5, 0.3691], ["N", 0.0, 0.8333, 0.3691], ["N", 1.0, 0.3333, 0.3691], ["H", 0.3333, 1.0, 0.347], ["H", 0.1667, 0.1667, 0.347], ["H", 0.3333, 0.5, 0.347], ["H", 0.5, 0.8333, 0.347], ["H", 0.6667, 0.6667, 0.347], ["H", 0.6667, 0.1667, 0.347], ["H", 0.8333, 0.5, 0.347], ["H", 0.0, 0.8333, 0.347], ["H", 1.0, 0.3333, 0.347], ["Ga", 0.001, 0.5049, 0.9991], ["Ga", 0.1679, 0.8407, 0.9967], ["Ga", 0.9962, 0.0014, 0.9987], ["Ga", 0.1588, 0.33, 0.0013], ["Ga", 0.3322, 0.6654, 0.9998], ["Ga", 0.3334, 0.1672, 0.0067], ["Ga", 0.5004, 0.5041, 0.9993], ["Ga", 0.664, 0.8347, 0.0002], ["Ga", 0.4999, 0.0036, 0.9994], ["Ga", 0.6718, 0.3388, 0.0015], ["Ga", 0.8357, 0.6694, 0.9988], ["Ga", 0.8316, 0.1708, 0.9997], ["N", 0.1674, 0.674, 0.0127], ["N", 0.3333, 0.0005, 0.0142], ["N", 0.1646, 0.1646, 0.014], ["N", 0.3308, 0.496, 0.0142], ["N", 0.4968, 0.8354, 0.0136], ["N", 0.5014, 0.3355, 0.0137], ["N", 0.6694, 0.6699, 0.0135], ["N", 0.8324, 0.0037, 0.0134], ["N", 0.6659, 0.1687, 0.0144], ["N", 0.8357, 0.5061, 0.0144], ["N", 0.0003, 0.8377, 0.0129], ["N", 0.9952, 0.3367, 0.0148], ["Ga", 0.1666, 0.6679, 0.0552], ["Ga", 0.3331, 0.9976, 0.0567], ["Ga", 0.1645, 0.1661, 0.0569], ["Ga", 0.3332, 0.4997, 0.0561], ["Ga", 0.4993, 0.8334, 0.0559], ["Ga", 0.5019, 0.3354, 0.0568], ["Ga", 0.6681, 0.6676, 0.0557], ["Ga", 0.8332, 0.0007, 0.0558], ["Ga", 0.6669, 0.1665, 0.0563], ["Ga", 0.8349, 0.5018, 0.0562], ["Ga", 0.0002, 0.8336, 0.0553], ["Ga", 0.9984, 0.3341, 0.0564], ["N", 0.0, 0.5, 0.0702], ["N", 0.1667, 0.8333, 0.0702], ["N", 0.0, 0.0, 0.0702], ["N", 0.1667, 0.3333, 0.0702], ["N", 0.3333, 0.6667, 0.0702], ["N", 0.3333, 0.1667, 0.0702], ["N", 0.5, 0.5, 0.0702], ["N", 0.6667, 0.8333, 0.0702], ["N", 0.5, 0.0, 0.0702], ["N", 0.6667, 0.3333, 0.0702], ["N", 0.8333, 0.6667, 0.0702], ["N", 0.8333, 0.1667, 0.0702], ["Ga", 0.0, 0.5, 0.1126], ["Ga", 0.1667, 0.8333, 0.1126], ["Ga", 0.0, 0.0, 0.1126], ["Ga", 0.1667, 0.3333, 0.1126], ["Ga", 0.3333, 0.6667, 0.1126], ["Ga", 0.3333, 0.1667, 0.1126], ["Ga", 0.5, 0.5, 0.1126], ["Ga", 0.6667, 0.8333, 0.1126], ["Ga", 0.5, 0.0, 0.1126], ["Ga", 0.6667, 0.3333, 0.1126], ["Ga", 0.8333, 0.6667, 0.1126], ["Ga", 0.8333, 0.1667, 0.1126], ["N", 0.1667, 0.6667, 0.1264], ["N", 0.3333, 1.0, 0.1264], ["N", 0.1667, 0.1667, 0.1264], ["N", 0.3333, 0.5, 0.1264], ["N", 0.5, 0.8333, 0.1264], ["N", 0.5, 0.3333, 0.1264], ["N", 0.6667, 0.6667, 0.1264], ["N", 0.8333, 1.0, 0.1264], ["N", 0.6667, 0.1667, 0.1264], ["N", 0.8333, 0.5, 0.1264], ["N", 0.0, 0.8333, 0.1264], ["N", 1.0, 0.3333, 0.1264], ["Ga", 0.1667, 0.6667, 0.1689], ["Ga", 0.3333, 1.0, 0.1689], ["Ga", 0.1667, 0.1667, 0.1689], ["Ga", 0.3333, 0.5, 0.1689], ["Ga", 0.5, 0.8333, 0.1689], ["Ga", 0.5, 0.3333, 0.1689], ["Ga", 0.6667, 0.6667, 0.1689], ["Ga", 0.8333, 1.0, 0.1689], ["Ga", 0.6667, 0.1667, 0.1689], ["Ga", 0.8333, 0.5, 0.1689], ["Ga", 0.0, 0.8333, 0.1689], ["Ga", 1.0, 0.3333, 0.1689], ["N", 0.0, 0.5, 0.1827], ["N", 0.1667, 0.8333, 0.1827], ["N", 0.0, 0.0, 0.1827], ["N", 0.1667, 0.3333, 0.1827], ["N", 0.3333, 0.6667, 0.1827], ["N", 0.3333, 0.1667, 0.1827], ["N", 0.5, 0.5, 0.1827], ["N", 0.6667, 0.8333, 0.1827], ["N", 0.5, 0.0, 0.1827], ["N", 0.6667, 0.3333, 0.1827], ["N", 0.8333, 0.6667, 0.1827], ["N", 0.8333, 0.1667, 0.1827], ["Ga", 0.0, 0.5, 0.2252], ["Ga", 0.1667, 0.8333, 0.2252], ["Ga", 0.0, 0.0, 0.2252], ["Ga", 0.1667, 0.3333, 0.2252], ["Ga", 0.3333, 0.6667, 0.2252], ["Ga", 0.3333, 0.1667, 0.2252], ["Ga", 0.5, 0.5, 0.2252], ["Ga", 0.6667, 0.8333, 0.2252], ["Ga", 0.5, 0.0, 0.2252], ["Ga", 0.6667, 0.3333, 0.2252], ["Ga", 0.8333, 0.6667, 0.2252], ["Ga", 0.8333, 0.1667, 0.2252], ["N", 0.1667, 0.6667, 0.239], ["N", 0.3333, 1.0, 0.239], ["N", 0.1667, 0.1667, 0.239], ["N", 0.3333, 0.5, 0.239], ["N", 0.5, 0.8333, 0.239], ["N", 0.5, 0.3333, 0.239], ["N", 0.6667, 0.6667, 0.239], ["N", 0.8333, 1.0, 0.239], ["N", 0.6667, 0.1667, 0.239], ["N", 0.8333, 0.5, 0.239], ["N", 0.0, 0.8333, 0.239], ["N", 1.0, 0.3333, 0.239], ["H", 0.3333, 1.0, 0.2611], ["H", 0.1667, 0.1667, 0.2611], ["H", 0.3333, 0.5, 0.2611], ["H", 0.5, 0.8333, 0.2611], ["H", 0.6667, 0.6667, 0.2611], ["H", 0.6667, 0.1667, 0.2611], ["H", 0.8333, 0.5, 0.2611], ["H", 0.0, 0.8333, 0.2611], ["H", 1.0, 0.3333, 0.2611], ["O", 0.8807, 0.8689, 0.7381], ["Al", 0.6971, 0.3516, 0.8945], ["Zr", 0.0266, 0.646, 0.6763], ["O", 0.011, 0.1516, 0.7534], ["O", 0.9956, 0.8375, 0.9074], ["Zr", 0.8419, 0.9749, 0.7697], ["O", 0.5212, 0.0123, 0.6486], ["Zr", 0.6981, 0.0302, 0.8278], ["O", 0.351, 0.9946, 0.6938], ["N", 0.3722, 0.709, 0.8604], ["O", 0.3316, 0.4903, 0.7013], ["O", 0.6933, 0.4849, 0.9158], ["O", 0.4143, 0.8529, 0.9159], ["N", 0.8672, 0.1823, 0.8567], ["N", 0.2573, 0.8988, 0.8777], ["N", 0.9016, 0.8544, 0.795], ["Zr", 0.266, 0.5997, 0.7302], ["Al", 0.8748, 0.0318, 0.8764], ["O", 0.0479, 0.055, 0.87], ["Al", 0.3373, 0.4969, 0.6627], ["O", 0.5277, 0.3535, 0.6971], ["Al", 0.2604, 0.4316, 0.7902], ["Al", 0.3067, 0.0795, 0.7435], ["O", 0.821, 0.3014, 0.7517], ["O", 0.8651, 0.4045, 0.9105], ["N", 0.3915, 0.5949, 0.8077], ["O", 0.6499, 0.3593, 0.6488], ["Al", 0.8771, 0.8159, 0.6719], ["O", 0.6867, 0.9301, 0.7386], ["Al", 0.9462, 0.134, 0.9408], ["N", 0.4758, 0.0576, 0.753], ["O", 0.5785, 0.7106, 0.9021], ["N", 0.246, 0.0303, 0.8192], ["O", 0.2318, 0.2791, 0.8084], ["Al", 0.3245, 0.8844, 0.7734], ["Al", 0.7744, 0.5217, 0.7251], ["O", 0.7664, 0.8634, 0.6897], ["O", 0.9876, 0.2935, 0.6994], ["Al", 0.0779, 0.8902, 0.8742], ["O", 0.5084, 0.8686, 0.6983], ["O", 0.9966, 0.9621, 0.6497], ["N", 0.6467, 0.4127, 0.7545], ["Al", 0.2836, 0.7467, 0.89], ["O", 0.042, 0.5412, 0.8514], ["O", 0.8118, 0.009, 0.9127], ["N", 0.0425, 0.2621, 0.9106], ["Al", 0.5269, 0.9326, 0.7351], ["N", 0.1703, 0.9038, 0.7613], ["O", 0.2815, 0.4212, 0.7524], ["Al", 0.6152, 0.2422, 0.8316], ["O", 0.6339, 0.8784, 0.7959], ["O", 0.1598, 0.5761, 0.904], ["O", 0.3022, 0.1574, 0.9075], ["N", 0.6746, 0.6202, 0.8245], ["Al", 0.0056, 0.8515, 0.9438], ["O", 0.6613, 0.8715, 0.6424], ["Al", 0.6342, 0.4963, 0.6692], ["O", 0.509, 0.048, 0.9605], ["O", 0.8809, 0.6739, 0.9587], ["Al", 0.0078, 0.3239, 0.6606], ["O", 0.3128, 0.6214, 0.9618], ["Zr", 0.1686, 0.4725, 0.9389], ["Zr", 0.2065, 0.2609, 0.8909], ["Al", 0.667, 0.1879, 0.9456], ["O", 0.4929, 0.4802, 0.8705], ["O", 0.2947, 0.8198, 0.8109], ["O", 0.4962, 0.3022, 0.8226], ["Zr", 0.7667, 0.6018, 0.7839], ["Zr", 0.6985, 0.995, 0.6738], ["O", 0.5263, 0.5071, 0.961], ["Al", 0.8295, 0.7974, 0.8323], ["O", 0.8548, 0.1678, 0.6482], ["O", 0.174, 0.8969, 0.9585], ["N", 0.7378, 0.883, 0.8526], ["N", 0.3434, 0.1468, 0.6495], ["Al", 0.8464, 0.5032, 0.9418], ["O", 0.6875, 0.1652, 0.697], ["Al", 0.0132, 0.8236, 0.7363], ["Zr", 0.2348, 0.6236, 0.8276], ["Zr", 0.6068, 0.8768, 0.9243], ["O", 0.0865, 0.5183, 0.748], ["O", 0.6926, 0.6024, 0.7041], ["N", 0.3909, 0.7718, 0.7559], ["Zr", 0.1829, 0.0081, 0.6755], ["O", 0.4991, 0.5096, 0.6495], ["Zr", 0.5314, 0.5232, 0.9195], ["Al", 0.3344, 0.2013, 0.8035], ["O", 0.8094, 0.6525, 0.6512], ["Al", 0.8407, 0.3025, 0.7134], ["O", 0.2016, 0.6757, 0.6965], ["O", 0.5261, 0.0604, 0.8424], ["Al", 0.6391, 0.237, 0.7649], ["N", 0.5813, 0.6425, 0.7523], ["O", 0.3691, 0.2355, 0.7652], ["O", 0.1613, 0.37, 0.8593], ["Al", 0.9074, 0.5715, 0.8387], ["O", 0.7141, 0.3505, 0.9623], ["N", 0.9798, 0.7706, 0.843], ["Zr", 0.041, 0.2432, 0.8247], ["O", 0.9919, 0.473, 0.6486], ["N", 0.1716, 0.8085, 0.6493], ["O", 0.8039, 0.1514, 0.9586], ["Al", 0.0825, 0.8896, 0.8036], ["Al", 0.7062, 0.7724, 0.7239], ["O", 0.3517, 0.6593, 0.6478], ["O", 0.899, 0.6502, 0.7471], ["Al", 0.9616, 0.4388, 0.7769], ["Zr", 0.4844, 0.4341, 0.7366], ["O", 0.0013, 0.5036, 0.9591], ["Zr", 0.3541, 0.8306, 0.6686], ["O", 0.8583, 0.4651, 0.7011], ["N", 0.0891, 0.4161, 0.8012], ["N", 0.0098, 0.8062, 0.6956], ["Zr", 0.1368, 0.2551, 0.7234], ["O", 0.6396, 0.8281, 0.9613], ["O", 0.8691, 0.1131, 0.802], ["N", 0.7234, 0.4003, 0.8554], ["O", 0.6793, 0.207, 0.8006], ["N", 0.8881, 0.5296, 0.7993], ["Al", 0.5058, 0.7193, 0.7789], ["Al", 0.3349, 0.9569, 0.8402], ["Zr", 0.9884, 0.3748, 0.8805], ["Zr", 0.3802, 0.0321, 0.9168], ["N", 0.2167, 0.1318, 0.7139], ["O", 0.9753, 0.9927, 0.958], ["O", 0.3194, 0.429, 0.9179], ["N", 0.1751, 0.3487, 0.6499], ["Zr", 0.5353, 0.6777, 0.8528], ["Al", 0.5948, 0.456, 0.8442], ["O", 0.0948, 0.2846, 0.964], ["Zr", 0.5103, 0.1838, 0.6747], ["N", 0.5861, 0.1738, 0.9096]]}, "definitions": "The barrier for holes is the channel's valence edge less the insulator's, and that for electrons is the insulator's conduction edge less the channel's. By our own rule, the glass's valence edge passes over one filled level for every 20 anions, which in oxides usually puts it 0.2 to 0.7 eV under the highest, and with nitrogen can put it further. Its conduction edge passes over up to as many empty levels that are spread over fewer than ten atoms.", "run_times": ["r²SCAN and HSE06 on the channel's crystal (4 atoms): 11 s on 16 vCPUs (Intel Xeon).", "melt, quench and vibrations of the glass with PET-MAD, 6 runs (119 atoms): 1,091 to 1,161 s each on 4 vCPUs (Intel Xeon).", "r²SCAN relaxation of the glass in the DFT code, 6 runs (119 atoms): 146 to 546 s each on 16 vCPUs (Intel Xeon).", "levels of the glass in the DFT code, once with HSE06 and twice with dielectric-dependent PBE0, 6 runs (119 atoms): 312 to 539 s each on 16 vCPUs (Intel Xeon).", "melt and quench of the insulator on the channel with PET-MAD, 10 runs (300 atoms): 769 to 1,227 s each on 16 vCPUs (AMD EPYC, Intel Xeon).", "r²SCAN relaxation of the stack in the DFT code, 10 runs (390 atoms): 394 to 904 s each on 16 vCPUs (Intel Xeon)."]}